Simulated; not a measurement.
{"formula": "La2CuO4", "space_group": "Cmce", "property": "phonon spectrum", "method": {"name": "harmonic phonons by finite displacements in r²SCAN", "program": "Our DFT code for the forces and phonopy 4.13 for the interpolation, with our own scripts for the force constants and sums", "known_error": "In our tests of r²SCAN, 11 of 136 crystals with a measured structure had an imaginary mode, and in 7 crystals whose lowest mode was at 20i to 73i cm⁻¹, VASP's lay within 9 cm⁻¹ of it."}, "notes": ["The LO–TO splitting is from Born charges and ε∞ found by perturbation theory in our DFT code with PBEsol+U, on the crystal as relaxed in PBEsol+U, with a U of 7 eV on Cu, so the longitudinal modes and the highest frequency are less sure than the rest.", "The optical frequencies at Γ are without the shift of the longitudinal modes.", "The zone's boundary is listed only where a wave doubles the cell.", "A negative frequency is an imaginary one.", "Wavevectors q are in the reciprocal axes of the conventional cell. After ≡ comes the shortest equivalent one.", "The remaining notes are on the crystal's structure and ground state.", "A real form can lie above another if it is made at high pressure or temperature. DFT can also misrank two forms, as r²SCAN puts rutile above anatase, and hcp Co above bcc.", "r²SCAN can choose the wrong magnetic order, or give one to a crystal that really has none."], "caution": "Some of these results are doubtful; see the notes after them.", "values": {"has_imaginary_modes": true, "most_imaginary_frequency_cm-1": -21, "most_imaginary_at": "q = (0, 1, 1/4)", "highest_frequency_cm-1": 692, "optical_frequencies_at_gamma_cm-1": [66, 74, 77, 100, 105, 115, 132, 132, 134, 146, 147, 152, 157, 160, 161, 170, 203, 204, 207, 220, 224, 233, 259, 276, 304, 314, 322, 331, 337, 358, 360, 379, 402, 483, 483, 485, 646, 648, 659], "highest_longitudinal_frequency_at_gamma_cm-1": 692, "frequencies_at_zone_boundary_cm-1": {"q = (1, 0, 0) ≡ (0, 1, 0)": [-6, 44, 68, 69, 73, 92, 107, 117, 118, 131, 136, 139, 142, 143, 145, 146, 147, 159, 178, 200, 207, 210, 218, 224, 238, 282, 298, 322, 327, 331, 331, 343, 361, 384, 403, 451, 474, 483, 574, 646, 648, 659], "q = (1, 0, 1/2) ≡ (0, 1, 1/2)": [32, 32, 54, 54, 85, 85, 107, 107, 115, 115, 129, 129, 149, 149, 161, 161, 189, 189, 210, 210, 236, 236, 248, 248, 271, 271, 279, 279, 286, 286, 353, 353, 364, 364, 439, 439, 483, 483, 566, 566, 670, 670], "q = (0, 0, 1/2)": [66, 66, 68, 68, 85, 85, 88, 88, 114, 114, 116, 116, 151, 151, 180, 180, 193, 193, 209, 209, 217, 217, 259, 259, 276, 276, 276, 276, 286, 286, 317, 317, 367, 367, 447, 447, 485, 485, 566, 566, 669, 669], "q = (1/2, 1/2, 1/2)": [68, 68, 70, 70, 95, 95, 99, 99, 137, 137, 137, 137, 164, 164, 175, 175, 192, 192, 218, 218, 232, 232, 244, 244, 290, 290, 309, 309, 320, 320, 325, 325, 354, 354, 444, 444, 472, 472, 592, 592, 642, 642], "q = (1/2, 1/2, 0)": [74, 74, 90, 90, 105, 105, 115, 115, 129, 129, 142, 142, 154, 154, 182, 182, 188, 188, 202, 202, 228, 228, 240, 240, 258, 258, 299, 299, 309, 309, 322, 322, 362, 362, 427, 427, 474, 474, 568, 568, 664, 664]}, "dispersion_cm-1": {"(ζ, 0, 0)": {"ζ = 0": [0, 0, 0, 66, 74, 100, 105, 115, 132, 132, 134, 146, 147, 152, 155, 157, 160, 170, 203, 204, 207, 220, 224, 230, 233, 259, 276, 304, 314, 323, 337, 358, 360, 379, 400, 402, 483, 483, 485, 647, 659, 678], "ζ = 1/2*": [66, 78, 88, 102, 102, 102, 110, 118, 125, 126, 142, 147, 149, 160, 180, 182, 188, 196, 203, 203, 219, 224, 242, 247, 257, 259, 291, 302, 306, 307, 311, 354, 356, 358, 406, 453, 457, 481, 568, 568, 664, 665], "ζ = 1": [-6, 44, 68, 69, 73, 92, 107, 117, 118, 131, 136, 139, 142, 143, 145, 146, 147, 159, 178, 200, 207, 210, 218, 224, 238, 282, 298, 322, 327, 331, 331, 343, 361, 384, 403, 451, 474, 483, 574, 646, 648, 659]}, "(0, ζ, 0)": {"ζ = 0": [0, 0, 0, 66, 74, 77, 100, 105, 115, 132, 132, 134, 146, 147, 153, 157, 160, 161, 170, 203, 204, 207, 224, 233, 259, 276, 304, 312, 323, 331, 335, 358, 360, 379, 402, 438, 483, 483, 562, 647, 648, 659], "ζ = 1/2*": [32, 38, 50, 67, 75, 83, 94, 104, 119, 131, 132, 137, 144, 145, 150, 152, 152, 159, 181, 201, 208, 209, 214, 234, 246, 278, 301, 317, 325, 331, 334, 355, 362, 385, 392, 445, 480, 483, 568, 646, 648, 659], "ζ = 1": [-6, 44, 68, 69, 73, 92, 107, 117, 118, 131, 136, 139, 142, 143, 145, 146, 147, 159, 178, 200, 207, 210, 218, 224, 238, 282, 298, 322, 327, 331, 331, 343, 361, 384, 403, 451, 474, 483, 574, 646, 648, 659]}, "(0, 0, ζ)": {"ζ = 0": [0, 0, 0, 66, 74, 77, 100, 105, 116, 132, 132, 134, 146, 152, 152, 160, 161, 162, 170, 204, 207, 220, 224, 233, 259, 276, 290, 304, 314, 323, 331, 337, 360, 373, 402, 446, 483, 483, 485, 647, 648, 692], "ζ = 1/4*": [45, 50, 53, 71, 78, 82, 91, 97, 106, 120, 128, 143, 148, 150, 155, 168, 175, 176, 203, 205, 213, 218, 218, 249, 252, 281, 297, 302, 303, 307, 317, 327, 364, 374, 409, 466, 476, 486, 509, 624, 654, 685], "ζ = 1/2": [66, 66, 68, 68, 85, 85, 88, 88, 114, 114, 116, 116, 151, 151, 180, 180, 193, 193, 209, 209, 217, 217, 259, 259, 276, 276, 276, 276, 286, 286, 317, 317, 367, 367, 447, 447, 485, 485, 566, 566, 669, 669]}}, "density_of_states": {"bin_width_cm-1": 40, "percent_of_modes": [1, 8, 12, 14, 9, 11, 6, 10, 7, 3, 2, 5, 2, 1, 1, 1, 5, 0], "percent_imaginary": "<0.1"}, "mean_frequency_cm-1": null, "zero_point_energy_meV_per_atom": null, "vibrational_entropy_J_per_K_mol_atoms": null, "isochoric_heat_capacity_J_per_K_mol_atoms": null}, "measured": ["Measured: highest zone-centre phonon 684 cm⁻¹ (10 K, infrared reflectance with Kramers-Kronig analysis)."], "structure": {"cell": {"a": 5.324, "b": 13.143, "c": 5.454}, "sites": [["La", "8f", 0, 0.1389, 0.4888], ["Cu", "4a", 0, 0, 0], ["O", "8e", 0.25, 0.4901, 0.25], ["O", "8f", 0, 0.1856, 0.0517]], "relaxed_in": "r²SCAN", "starting_structure": "a measured one from the Crystallography Open Database"}, "ground_state": {"method": "r²SCAN", "program": "our DFT code", "energy_above_hull_meV_per_atom": 25, "magnetic_order": "antiferromagnetic"}, "notes_on_the_results": {"notes": ["The force constants are from frozen waves at 6 distinct wavevectors, on a superlattice that is at least 10 Å across. One more wave was calculated, where the interpolation was imaginary.", "There are imaginary modes at 2 of the 7 wavevectors that were calculated. The lowest calculated mode is 21i cm⁻¹ at q = (0, 1, 1/4). It has 72% of its kinetic energy on O and 28% on La, and moves the atoms mostly along a. O moves furthest. So the crystal would probably distort at 0 K, unless zero-point motion prevents it. Heat can make such a structure stable, which harmonic phonons can't show.", "The sums over the modes don't count as values, since they need every mode to be real. With every imaginary mode taken as a real one of the same size, the sums over the zone give a mean frequency of 261 cm⁻¹, a zero-point energy of 48.6 meV per atom, and at 298 K an entropy of 26.3 and a heat capacity of 21.3 J/(K·mol of atoms).", "The forces are those of its calculated antiferromagnetic order at 0 K.", "The dispersion's lines are in the reciprocal axes of the conventional cell, and run from Γ up to the wave that doubles the primitive cell. A point with * is interpolated, which is least sure for the lowest branches, and can make a real mode imaginary. At ζ = 0 the longitudinal modes have their shift for that direction. Here the interpolation may well make the lowest modes too soft.", "The remaining notes are on the crystal's structure and ground state.", "The crystal lies 25 meV per atom above another structure of this formula, one from the Materials Project in space group I4/mmm.", "Without a U, the gap in r²SCAN of a compound with moments on an open d shell can be several times too narrow."]}, "run_times": {"this_property": ["Our DFT code, r²SCAN single point, 70 runs (spin-polarised): from 32 s (14 atoms, 320 k-points) to 5.3 min (56 atoms, 80 k-points) on 16 vCPUs, summing to 2.0 h.", "Our DFT code, PBEsol+U single point, 4 runs (14 atoms, spin-polarised): from 9 s (36 k-points, light settings) to 16 s (75 k-points) on 4 vCPUs (AMD EPYC), summing to 52 s.", "Our DFT code, PBEsol+U single point (14 atoms, 200 k-points, spin-polarised): 12 s on 16 vCPUs (AMD EPYC).", "Our DFT code, PBEsol+U search for the lowest filling of the orbitals, 2 runs (14 atoms, 3×3×3 k-mesh, spin-polarised, light settings): 8 to 11 s each on 4 vCPUs (AMD EPYC).", "Our DFT code, PBEsol+U relaxation (14 atoms, 75 k-points, spin-polarised, 7 steps): 15 s on 16 vCPUs (AMD EPYC).", "Our DFT code, PBEsol+U single point with band energies, 3 runs (14 atoms, 200 k-points, spin-polarised): from 13 s (bands at 21 k-points) to 20 s (bands at 15 k-points) on 16 vCPUs (AMD EPYC), summing to 52 s.", "Our DFT code, PBEsol+U DFPT permittivity and Born charges with their ground state (14 atoms, 96 k-points, 8×8×8 k-mesh for the field's response in a reduced basis, spin-polarised): 5.6 min on 32 vCPUs (AMD EPYC).", "phonopy, phonon spectrum and thermal properties from given force constants (14 atoms): 8 s on 4 vCPUs (Intel Xeon).", "phonopy, phonon density of states from given force constants (14 atoms): 6 s on 4 vCPUs (Intel Xeon).", "phonopy, phonon dispersion from given force constants (14 atoms): 2 s on 4 vCPUs (Intel Xeon).", "Together these used 35 vCPU-hours."]}}